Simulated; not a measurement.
{"formula": "V2IrC", "space_group": "P6_3/mmc", "property": "relaxed structure and formation energy", "method": {"name": "r²SCAN", "program": "dft", "known_error": "On alloys and other crystals with few anions or none in our tests, it missed measured formation enthalpies by 0.05 eV per atom and volumes by 1.5% on average. Its competing phases and elements may have used any of our builds. Put on one zero, their energies agreed within 0.13 meV per atom in nine of ten, but about one magnetic run in fifty ended in another state."}, "notes": ["A learned potential took the relaxation's first steps, and DFT finished it. No distortion of lower symmetry was looked for, except any that an order of spins or orbitals brings, so the crystal may be unstable against one.", "The values with spin–orbit coupling rest on a further run, with no atom moved. All the others leave it out.", "The hull is built from a list of measured and predicted phases of these elements, in the same method. Most of those were relaxed by a learned potential and then loosely by DFT, which in a few left the potential's cell as it was.", "In our tests the cohesive energies of 22 transition metals missed by 0.4 eV per atom on average, and a compound carries its elements' errors in proportion.", "The states at the Fermi level are averaged over about 0.1 eV.", "The formation energy is relative to bcc V, fcc Ir and graphite.", "Our list of phases has no other structure of this formula, so none was compared."], "values": {"formation_energy_eV_per_atom": -0.621, "energy_above_hull_meV_per_atom": 10, "cohesive_energy_eV_per_atom": 6.64, "band_gap_eV": 0.0, "states_at_fermi_level_per_eV_per_atom": 0.62, "unenhanced_sommerfeld_coefficient_mJ_per_K2_per_mol_of_atoms": 1.46, "density_g_per_cm3": 11.16, "volume_Å3_per_atom": 11.38, "magnetic_order": "none", "formation_energy_with_spin_orbit_eV_per_atom": -0.623, "band_gap_with_spin_orbit_eV": 0.0, "states_at_fermi_level_with_spin_orbit_per_eV_per_atom": 0.62, "dimensions_of_bonding": 3, "is_polar": false, "nearest_neighbours_Å": {"V–C": 2.0, "V–Ir": 2.68}, "neighbours": {"V": "3 C at 2.00 Å, 3 Ir at 2.68 Å and 9 V (3 at 2.80 and 6 at 2.84 Å)", "Ir": "6 V at 2.68 Å and 6 Ir at 2.84 Å [anticuboctahedron]", "C": "6 V at 2.00 Å [CV₆ octahedron]"}, "lowest_mixture_of_other_formulas": [{"formula": "V6C5", "space_group": "P3_112", "share_of_atoms": 0.55, "formation_energy_eV_per_atom": -0.662, "structure_is_from": "the Materials Project"}, {"formula": "VIr", "space_group": "Cmmm", "share_of_atoms": 0.35, "formation_energy_eV_per_atom": -0.605, "structure_is_from": "the Materials Project"}, {"formula": "VIr3", "space_group": "P6_3/mmc", "share_of_atoms": 0.1, "formation_energy_eV_per_atom": -0.554, "structure_is_from": "the Materials Project"}], "energy_above_that_mixture_meV_per_atom": 10}, "structure": {"cell": {"a": 2.842, "c": 13.015}, "sites": [["V", "4f", "1/3", "2/3", 0.5873], ["Ir", "2c", "1/3", "2/3", 0.25], ["C", "2a", 0, 0, 0]], "relaxed_in": "r²SCAN", "before_relaxation": {"source": "a calculated one, made by putting other elements into a structure from the Materials Project or the Crystallography Open Database and relaxing it with the learned potential PET-OMat", "space_group": "P6_3/mmc", "cell": {"a": 2.866, "c": 13.051}, "sites": [["V", "4f", "1/3", "2/3", 0.5871], ["Ir", "2c", "1/3", "2/3", 0.25], ["C", "2a", 0, 0, 0]]}}, "notes_on_the_results": {"notes": ["Through its 3 C, V shares edges with 3 V, and corners with 9 V (V–C–V 91 to 180°). That count leaves out Ir.", "The VIr₃ in the mixture lies 19 meV per atom below a measured form, which is in space group Pm-3m (COD 1538096).", "No lower state came from starting with parallel or opposed spins. The first, coarse run had moments, which died in the relaxation."]}, "run_times": {"relaxation_and_ground_state": ["r²SCAN single point, 9 runs (8 atoms): from 6 s (432 k-points, light settings) to 19 s (128 k-points, spin-polarised) on 4 vCPUs, summing to 96 s.", "r²SCAN single point, 2 runs (16 atoms, 216 k-points, spin-polarised, light settings): 8 to 9 s each on 16 vCPUs (AMD EPYC).", "r²SCAN relaxation, 3 runs (8 atoms): from 11 s (1,156 k-points, 4 steps) to 59 s (507 k-points, spin-polarised, 5 steps) on 4 vCPUs, summing to 83 s.", "r²SCAN single point with band energies (8 atoms, 588 k-points, bands at 192 k-points): 21 s on 16 vCPUs (Intel Xeon).", "r²SCAN single point with density of states (8 atoms, 300 k-points, 2,400-point k-mesh for the density of states): 11 s on 4 vCPUs (Intel Xeon 6975P-C).", "r²SCAN+SOC single point with density of states (8 atoms, 300 k-points, 2,400-point k-mesh for the density of states): 49 s on 4 vCPUs (Intel Xeon Platinum 8175M).", "Together these used 26 vCPU-minutes."]}}